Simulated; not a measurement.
{"material": "P6₃/mcm Zr₅Si₃(10-11) on Pnma TiSi(001)", "family": "joints between two conductors", "design": {"substrate": "TiSi", "film": "Zr5Si3", "fit": 1}, "method": "One abrupt interface between two stoichiometric slabs in vacuum, at 0 K, with the film strained to the substrate. Indices are on the axes of each space group's standard setting. Each crystal was relaxed beforehand in r²SCAN+rVV10 in VASP. The learned potential PET-MAD ranked its faces and endings, and with D3 chose the arrangement, and but for magnetic metals and some other magnets set the film's thinning and inner displacements and each slab's far face, which DFT holds as they are. r²SCAN+rVV10 in our DFT code (PAW, 480 eV, dipole correction) relaxed up to 6 Å on each side of the interface, and the same atoms of each slab alone, for up to three pairs of endings. The values are those of the pair with the highest work of separation less the cost of its two cuts, which is the potential's less what the bare slabs gain in DFT.", "check_against_measurements": {"summary": "The works were compared with published values for 30 pairs. The 6 pairs of solid elements, whose values rest on estimated surface energies, were 0.27 J/m² off (root mean square), but the 24 of a metal on a carbide, nitride or boride, mostly measured as liquid drops and then raised by 28% (the median by which the solid metals' calculated surface energies exceed their liquids' measured surface tensions), were 1.3 J/m² too high on average, and their differences hardly beat predicting none (1.15 against 1.26 J/m²). The work functions of 41 faces, nearly all of elements, were 0.31 eV off, and 0.11 eV too low on average. Works between other compounds, and the distance, are unchecked. About a fifth of the library was added after this comparison: most of its magnets, ordered alloys and semimetals, every crystal of over 24 atoms, and those with Pr, Nd or a noble gas.", "properties": {"work of separation": {"bar": "missed, with an error in a change of 1.18 J/m², against a bar of 0.45 and 1.44 for predicting no change", "least_change_taken_as_resolved": "1.45 J/m²"}, "contact potential": {"bar": "missed, with an error in a change of 0.41 eV, against a bar of 0.30 and 0.82 for predicting no change", "least_change_taken_as_resolved": "0.45 eV"}}}, "warnings": ["Nothing tests how far the two crystals would react in time, or whether this interface could be grown. Other faces, endings or oxygen contents can give very different values."], "substrate": {"formula": "TiSi", "space_group": "Pnma", "lattice_lengths_A": [6.5, 3.627, 4.988], "face": "(001)", "cells_in_the_ending": 1, "outer_planes_before_relaxing": "TiSi, TiSi at 1.2 Å, TiSi at 2.5 Å", "on_the_relaxed_bare_face": "each element's outermost atom lies at a depth of 0.0 Å for Si and 0.1 Å for Ti", "bare_work_function_eV": 3.97}, "film": {"formula": "Zr5Si3", "space_group": "P6_3/mcm", "lattice_lengths_A": [7.985, 7.985, 5.552], "face": "(10-11)", "cells_in_the_ending": 1, "outer_planes_before_relaxing": "Zr₂, ZrSi at 0.7 Å, ZrSi at 1.1 Å, ZrSi at 1.5 Å", "on_the_relaxed_bare_face": "each element's outermost atom lies at a depth of 0.0 Å for Zr and 0.4 Å for Si", "note": "The lattice lengths are the unstrained crystal's, and the bare levels the strained film's.", "bare_work_function_eV": 3.33}, "fit": "2 cells of Zr₅Si₃(10-11) on 6 of TiSi(001), with [11-2-3] along [1-20], in 141.4 Å² and 216 atoms; the film is strained by +0.3% and −0.5% in the plane and +0.1% along its normal", "values": {"work_of_separation_J_per_m2": 2.79, "shortest_distance_across_A": 2.48, "contact_potential_eV": -0.64}, "standard_errors": {}, "definitions": {"work_of_separation_J_per_m2": "The energy to part the interface into two relaxed slabs, with the film still strained.", "shortest_distance_across_A": "The shortest distance between an atom of the substrate and one of the film.", "contact_potential_eV": "The film's work function less the substrate's, on the bare faces that join."}, "search": ["the learned potential PET-MAD, with D3's dispersion, relaxed 48 placings of 3 pairs of endings, and has a work of separation of 3.11 J/m² for this one", "TiSi ends, before relaxing and in one cell of its face, in TiSi, TiSi at 1.2 Å, TiSi at 2.5 Å", "Zr₅Si₃ ends, before relaxing and in one cell of its face, in Zr₂, ZrSi at 0.7 Å, ZrSi at 1.1 Å, ZrSi at 1.5 Å"], "other_endings": ["in the same DFT with Zr₅Si₃ ending in ZrSi, ZrSi at 0.5 Å, ZrSi at 0.9 Å, Zr₂ at 1.6 Å, which ranks 0.25 J/m² behind: contact potential −0.48 eV and work of separation 2.54 J/m², with a bare work function of 3.49 eV for Zr₅Si₃ and Si–Si nearest across (its joined cell's furthest atom, of Si, moved 1.43 Å; less sure, for a rearranged joined cell)", "in the same DFT with Zr₅Si₃ ending in Zr, ZrSi at 0.6 Å, ZrSi at 1.1 Å, ZrSi at 1.5 Å (the cut goes through a plane of Zr₂, and leaves it partly filled, with Zr), which ranks 0.26 J/m² behind: contact potential −0.56 eV and work of separation 2.50 J/m², with a bare work function of 3.41 eV for Zr₅Si₃ and Si–Si nearest across (its joined cell's furthest atom, of Zr, moved 0.77 Å)"], "bonding": "shortest distance across 2.48 Å (Si–Si, the film's atom first); contacts within 1.17 times their covalent radii and 0.7 Å of both atoms' shortest: Si–Si 1.4 per nm² at 2.48–2.52 Å, Zr–Si 9.2 per nm² at 2.51–2.91 Å, Si–Ti 4.2 per nm² at 2.57–3.06 Å, Zr–Ti 15.6 per nm² at 2.78–3.51 Å", "structure": {"cell_A": [[7.254, 6.5, 0.0], [-7.254, 13.0, 0.0], [0.0, 0.0, 38.4]], "symbols": "Ti Si Si Ti Ti Si Si Ti Ti Si Si Ti Ti Si Si Ti Ti Si Si Ti Ti Si Si Ti Ti Si Si Ti Ti Si Si Ti Ti Si Si Ti Ti Si Si Ti Ti Si Si Ti Ti Si Si Ti Ti Si Si Ti Ti Si Si Ti Ti Si Si Ti Ti Si Si Ti Ti Si Si Ti Ti Si Si Ti Ti Si Si Ti Ti Si Si Ti Ti Si Si Ti Ti Si Si Ti Ti Si Si Ti Ti Si Si Ti Ti Si Si Ti Ti Si Si Ti Ti Si Si Ti Ti Si Si Ti Ti Si Si Ti Ti Si Si Ti Si Zr Zr Si Zr Si Zr Zr Si Zr Zr Si Zr Si Zr Zr Si Zr Zr Si Zr Si Zr Zr Si Zr Zr Si Zr Si Zr Zr Si Zr Zr Si Zr Si Zr Zr Si Zr Zr Si Zr Si Zr Zr Si Zr Zr Si Zr Si Zr Zr Si Zr Zr Si Zr Si Zr Zr Si Zr Zr Si Zr Si Zr Zr Si Zr Zr Si Zr Si Zr Zr Si Zr Zr Si Zr Si Zr Zr Si Zr Zr Si Zr Si Zr Zr", "substrate_atoms": 120, "positions_from_the_learned_potential_A": [[-2.72, 8.41, 7.05], [-0.91, 6.72, 6.95], [-0.91, 10.05, 7.88], [-2.72, 11.88, 8.11], [-0.91, 7.66, 9.4], [-2.72, 9.48, 9.44], [-2.72, 12.71, 10.51], [-0.91, 10.9, 10.56], [-2.72, 8.61, 11.85], [-0.91, 6.79, 11.93], [-0.91, 10.04, 12.98], [-2.72, 11.84, 13.04], [-0.92, 7.65, 14.34], [-2.73, 9.46, 14.39], [-2.73, 12.76, 15.43], [-0.92, 10.92, 15.45], [-2.73, 8.58, 16.76], [-0.98, 6.76, 17.1], [-0.95, 10.02, 17.81], [-2.73, 11.85, 17.84], [-2.72, 14.91, 7.05], [-0.91, 13.22, 6.95], [-0.91, 16.55, 7.88], [4.53, 5.38, 8.11], [-0.91, 14.16, 9.4], [-2.72, 15.98, 9.44], [4.53, 6.21, 10.51], [-0.91, 17.4, 10.56], [-2.72, 15.11, 11.85], [-0.91, 13.29, 11.93], [-0.91, 16.54, 12.98], [4.54, 5.35, 13.07], [-0.91, 14.16, 14.31], [-2.71, 15.97, 14.41], [4.53, 6.22, 15.49], [-0.88, 17.41, 15.54], [-2.59, 15.07, 16.81], [-0.87, 13.28, 16.9], [-0.86, 16.5, 17.94], [4.59, 5.33, 18.05], [0.9, 1.91, 7.05], [-4.53, 13.22, 6.95], [2.72, 3.55, 7.88], [0.9, 5.38, 8.11], [-4.54, 14.16, 9.4], [0.91, 2.98, 9.44], [0.91, 6.21, 10.51], [2.72, 4.4, 10.56], [0.91, 2.11, 11.85], [-4.53, 13.29, 11.93], [2.72, 3.54, 12.98], [0.91, 5.34, 13.07], [-4.54, 14.17, 14.33], [0.9, 2.96, 14.44], [0.87, 6.23, 15.48], [2.72, 4.41, 15.54], [0.83, 2.15, 16.9], [-4.54, 13.4, 16.98], [2.84, 3.33, 17.88], [0.94, 5.28, 17.89], [0.9, 8.41, 7.05], [2.72, 6.72, 6.95], [2.72, 10.05, 7.88], [0.9, 11.88, 8.11], [2.72, 7.66, 9.4], [0.91, 9.48, 9.44], [0.91, 12.71, 10.51], [2.72, 10.9, 10.56], [0.91, 8.61, 11.85], [2.72, 6.79, 11.93], [2.72, 10.04, 12.98], [0.91, 11.83, 13.02], [2.72, 7.64, 14.35], [0.9, 9.44, 14.4], [0.89, 12.71, 15.39], [2.72, 10.88, 15.53], [0.81, 8.56, 16.81], [2.73, 6.81, 16.94], [2.61, 9.86, 17.93], [0.91, 11.75, 17.86], [0.9, 14.91, 7.05], [2.72, 13.22, 6.95], [-4.54, 10.05, 7.88], [-6.35, 11.88, 8.11], [2.72, 14.16, 9.4], [0.91, 15.98, 9.44], [-6.35, 12.71, 10.51], [-4.53, 10.9, 10.56], [0.91, 15.11, 11.85], [2.72, 13.29, 11.93], [-4.53, 10.04, 12.98], [-6.35, 11.86, 13.07], [2.73, 14.14, 14.31], [0.92, 15.96, 14.41], [-6.32, 12.75, 15.5], [-4.53, 10.93, 15.51], [0.9, 15.09, 16.8], [2.69, 13.27, 16.81], [-4.53, 9.96, 17.86], [-6.29, 11.85, 18.06], [4.53, 8.41, 7.05], [6.35, 6.72, 6.95], [-0.91, 3.55, 7.88], [-2.72, 5.38, 8.11], [6.35, 7.66, 9.4], [4.53, 9.48, 9.44], [-2.72, 6.21, 10.51], [-0.91, 4.4, 10.56], [4.53, 8.61, 11.85], [6.35, 6.79, 11.93], [-0.91, 3.54, 12.98], [-2.72, 5.34, 13.05], [6.35, 7.64, 14.36], [4.54, 9.45, 14.42], [-2.69, 6.19, 15.45], [-0.91, 4.35, 15.64], [4.59, 8.61, 16.84], [6.36, 6.76, 16.91], [-0.92, 3.55, 18.28], [4.33, 11.66, 17.88], [4.2, 6.06, 31.2], [1.66, 4.48, 31.45], [2.43, 11.21, 30.91], [-0.1, 2.4, 31.04], [-0.39, 19.04, 30.91], [-0.12, 16.34, 30.58], [-2.72, 16.69, 29.94], [4.6, 8.59, 30.02], [1.96, 9.04, 29.36], [2.28, 6.21, 29.35], [-0.56, 14.24, 28.98], [2.04, 3.39, 28.92], [0.15, 1.24, 28.56], [5.04, 6.2, 28.65], [-0.18, 17.54, 27.9], [3.42, 11.04, 27.83], [5.45, 9.29, 27.27], [3.09, 7.75, 27.17], [3.79, 4.54, 26.79], [1.18, 5.67, 26.8], [0.89, 2.89, 26.43], [1.34, 9.84, 26.31], [5.96, 6.97, 25.72], [-1.28, 15.03, 25.69], [-3.92, 15.41, 25.1], [3.78, 9.36, 24.98], [0.9, 7.72, 24.67], [3.52, 6.53, 24.71], [1.6, 4.48, 24.26], [-0.78, 2.96, 24.17], [1.27, 11.04, 23.49], [4.79, 4.48, 23.38], [-0.43, 15.8, 22.89], [-2.69, 14.09, 22.65], [5.23, 7.8, 22.47], [2.71, 9.0, 22.35], [2.38, 6.3, 22.28], [2.71, 2.96, 22.14], [0.24, 13.6, 21.33], [0.19, 18.23, 21.33], [4.8, 5.79, 20.73], [-2.05, 16.0, 20.32], [2.38, 11.0, 20.4], [4.85, 9.79, 20.26], [3.02, 7.71, 19.61], [0.86, 16.0, 19.64], [2.6, 4.5, 20.07], [6.43, 7.61, 19.46], [-3.05, 9.31, 31.2], [1.66, 14.23, 31.45], [-4.82, 14.46, 30.91], [-0.1, 12.15, 31.04], [-0.39, 9.29, 30.91], [-0.12, 6.59, 30.58], [-2.72, 6.94, 29.94], [-2.65, 11.84, 30.02], [-5.29, 12.29, 29.36], [-4.97, 9.46, 29.35], [-0.56, 4.49, 28.98], [2.04, 13.14, 28.92], [0.15, 10.99, 28.56], [-2.22, 9.45, 28.65], [-0.18, 7.79, 27.9], [-3.84, 14.29, 27.83], [-1.81, 12.54, 27.27], [-4.16, 11.0, 27.17], [-3.46, 7.79, 26.79], [1.18, 15.42, 26.8], [0.89, 12.64, 26.43], [-5.92, 13.09, 26.31], [-1.29, 10.22, 25.72], [-1.28, 5.28, 25.69], [3.34, 12.16, 25.1], [-3.47, 12.61, 24.98], [0.85, 17.48, 24.63], [-3.8, 9.79, 24.7], [1.59, 14.25, 24.27], [-0.76, 12.74, 24.17], [1.2, 1.2, 23.54], [-2.4, 7.69, 23.63], [-0.36, 6.03, 22.9], [4.56, 11.03, 22.82], [-2.08, 10.84, 22.72], [-4.69, 12.11, 22.56], [-4.96, 9.35, 22.14], [2.87, 13.1, 22.01], [0.09, 3.65, 21.42], [0.14, 8.54, 21.63], [-2.49, 8.8, 20.97], [-1.92, 6.13, 20.4], [-4.8, 14.16, 19.84], [-2.23, 13.24, 20.02], [-4.0, 11.07, 20.19], [0.7, 6.35, 20.18], [2.76, 14.09, 19.34], [-0.73, 11.03, 20.21]], "relaxed_positions_A": [[-2.72, 8.41, 7.05], [-0.91, 6.72, 6.95], [-0.91, 10.05, 7.88], [-2.72, 11.88, 8.11], [-0.91, 7.66, 9.4], [-2.72, 9.48, 9.44], [-2.72, 12.71, 10.51], [-0.91, 10.9, 10.56], [-2.72, 8.61, 11.85], [-0.91, 6.79, 11.93], [-0.91, 10.04, 12.98], [-2.73, 11.86, 13.04], [-0.91, 7.64, 14.35], [-2.73, 9.46, 14.42], [-2.73, 12.76, 15.45], [-0.92, 10.95, 15.46], [-2.75, 8.6, 16.81], [-0.97, 6.77, 17.11], [-0.94, 10.03, 17.8], [-2.74, 11.82, 17.87], [-2.72, 14.91, 7.05], [-0.91, 13.22, 6.95], [-0.91, 16.55, 7.88], [4.53, 5.38, 8.11], [-0.91, 14.16, 9.4], [-2.72, 15.98, 9.44], [4.53, 6.21, 10.51], [-0.91, 17.4, 10.56], [-2.72, 15.11, 11.85], [-0.91, 13.29, 11.93], [-0.91, 16.54, 12.98], [4.54, 5.37, 13.08], [-0.91, 14.15, 14.32], [-2.71, 15.98, 14.42], [4.52, 6.21, 15.52], [-0.88, 17.41, 15.56], [-2.62, 15.09, 16.79], [-0.88, 13.29, 16.93], [-0.88, 16.48, 17.97], [4.61, 5.32, 18.1], [0.9, 1.91, 7.05], [-4.53, 13.22, 6.95], [2.72, 3.55, 7.88], [0.9, 5.38, 8.11], [-4.54, 14.16, 9.4], [0.91, 2.98, 9.44], [0.91, 6.21, 10.51], [2.72, 4.4, 10.56], [0.91, 2.11, 11.85], [-4.53, 13.29, 11.93], [2.72, 3.54, 12.98], [0.9, 5.36, 13.07], [-4.53, 14.16, 14.35], [0.9, 2.97, 14.45], [0.88, 6.22, 15.51], [2.72, 4.4, 15.55], [0.85, 2.15, 16.9], [-4.54, 13.37, 17.02], [2.84, 3.36, 17.91], [0.89, 5.23, 17.94], [0.9, 8.41, 7.05], [2.72, 6.72, 6.95], [2.72, 10.05, 7.88], [0.9, 11.88, 8.11], [2.72, 7.66, 9.4], [0.91, 9.48, 9.44], [0.91, 12.71, 10.51], [2.72, 10.9, 10.56], [0.91, 8.61, 11.85], [2.72, 6.79, 11.93], [2.72, 10.04, 12.98], [0.9, 11.84, 13.03], [2.72, 7.63, 14.37], [0.9, 9.46, 14.42], [0.9, 12.72, 15.41], [2.72, 10.88, 15.56], [0.83, 8.58, 16.82], [2.72, 6.77, 17.03], [2.62, 9.89, 18.0], [0.91, 11.76, 17.91], [0.9, 14.91, 7.05], [2.72, 13.22, 6.95], [-4.54, 10.05, 7.88], [-6.35, 11.88, 8.11], [2.72, 14.16, 9.4], [0.91, 15.98, 9.44], [-6.35, 12.71, 10.51], [-4.53, 10.9, 10.56], [0.91, 15.11, 11.85], [2.72, 13.29, 11.93], [-4.53, 10.04, 12.98], [-6.35, 11.87, 13.09], [2.73, 14.14, 14.33], [0.91, 15.97, 14.42], [-6.33, 12.75, 15.52], [-4.54, 10.92, 15.53], [0.9, 15.1, 16.81], [2.69, 13.27, 16.87], [-4.56, 9.98, 17.89], [-6.32, 11.83, 18.1], [4.53, 8.41, 7.05], [6.35, 6.72, 6.95], [-0.91, 3.55, 7.88], [-2.72, 5.38, 8.11], [6.35, 7.66, 9.4], [4.53, 9.48, 9.44], [-2.72, 6.21, 10.51], [-0.91, 4.4, 10.56], [4.53, 8.61, 11.85], [6.35, 6.79, 11.93], [-0.91, 3.54, 12.98], [-2.72, 5.35, 13.06], [6.34, 7.64, 14.36], [4.53, 9.46, 14.44], [-2.7, 6.21, 15.48], [-0.92, 4.37, 15.63], [4.55, 8.61, 16.85], [6.36, 6.77, 16.95], [-0.96, 3.5, 18.19], [4.37, 11.68, 17.93], [4.23, 6.05, 31.3], [1.68, 4.47, 31.55], [2.46, 11.2, 31.01], [-0.08, 2.39, 31.14], [-0.36, 19.03, 31.01], [-0.1, 16.33, 30.68], [-2.7, 16.68, 30.04], [4.63, 8.58, 30.12], [1.99, 9.03, 29.46], [2.31, 6.19, 29.45], [-0.53, 14.22, 29.07], [2.07, 3.38, 29.02], [0.18, 1.23, 28.66], [5.06, 6.19, 28.75], [-0.15, 17.52, 28.0], [3.44, 11.03, 27.93], [5.47, 9.28, 27.37], [3.12, 7.74, 27.27], [3.81, 4.53, 26.89], [1.2, 5.66, 26.9], [0.92, 2.88, 26.53], [1.36, 9.83, 26.41], [5.99, 6.96, 25.82], [-1.26, 15.02, 25.79], [-3.89, 15.4, 25.2], [3.81, 9.35, 25.08], [0.93, 7.71, 24.76], [3.55, 6.53, 24.79], [1.61, 4.47, 24.36], [-0.76, 2.93, 24.28], [1.28, 11.03, 23.6], [4.79, 4.48, 23.46], [-0.43, 15.78, 23.0], [-2.7, 14.1, 22.73], [5.24, 7.8, 22.54], [2.71, 9.0, 22.46], [2.4, 6.29, 22.36], [2.73, 2.96, 22.19], [0.25, 13.57, 21.42], [0.2, 18.21, 21.39], [4.81, 5.79, 20.78], [-2.01, 15.99, 20.39], [2.44, 10.99, 20.48], [4.89, 9.79, 20.28], [3.02, 7.73, 19.7], [0.85, 15.99, 19.68], [2.6, 4.51, 20.12], [6.45, 7.61, 19.5], [-3.03, 9.3, 31.3], [1.68, 14.22, 31.55], [-4.8, 14.45, 31.01], [-0.08, 12.14, 31.14], [-0.36, 9.28, 31.01], [-0.1, 6.58, 30.68], [-2.7, 6.93, 30.04], [-2.63, 11.83, 30.12], [-5.27, 12.28, 29.46], [-4.94, 9.44, 29.45], [-0.53, 4.47, 29.07], [2.07, 13.13, 29.02], [0.18, 10.97, 28.66], [-2.19, 9.44, 28.75], [-0.15, 7.78, 28.0], [-3.81, 14.28, 27.93], [-1.78, 12.53, 27.37], [-4.14, 10.99, 27.27], [-3.44, 7.78, 26.89], [1.2, 15.41, 26.9], [0.92, 12.63, 26.53], [-5.89, 13.08, 26.41], [-1.27, 10.21, 25.82], [-1.26, 5.27, 25.79], [3.36, 12.15, 25.2], [-3.44, 12.6, 25.08], [0.88, 17.47, 24.72], [-3.78, 9.79, 24.78], [1.61, 14.24, 24.37], [-0.74, 12.73, 24.23], [1.22, 1.17, 23.65], [-2.4, 7.67, 23.73], [-0.34, 6.02, 23.01], [4.58, 11.01, 22.89], [-2.06, 10.85, 22.79], [-4.66, 12.11, 22.62], [-4.96, 9.34, 22.21], [2.87, 13.08, 22.1], [0.1, 3.62, 21.58], [0.13, 8.5, 21.77], [-2.48, 8.8, 21.05], [-1.93, 6.15, 20.49], [-4.69, 14.19, 19.81], [-2.16, 13.17, 20.11], [-3.99, 11.05, 20.22], [0.7, 6.33, 20.26], [2.77, 14.09, 19.41], [-0.68, 10.94, 20.21]], "largest_force_eV_per_A": 0.034}, "run_times": ["structure search with the learned potential PET-MAD and D3 (216 atoms): 567 s on 16 vCPUs (AMD EPYC).", "r²SCAN+rVV10 relaxation of a slab in our DFT code, 7 runs (96 to 216 atoms): 115 to 728 s each on 16 vCPUs (AMD EPYC).", "r²SCAN+rVV10 single point of a slab in our DFT code, 7 runs (96 to 216 atoms): 44 to 368 s each on 16 vCPUs (AMD EPYC)."]}